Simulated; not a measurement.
{"formula": "Se2S", "space_group": "P2_1", "property": "large polarons", "method": {"name": "r²SCAN+rVV10, by Fröhlich's model and Feynman's solution of it, from the band masses, the Born charges and the vibrations at Γ, with the response to a field in r²SCAN", "program": "dft", "known_error": "In our tests on six simple semiconductors and halides, the electrons' coupling lay within 20% of the value that follows from measurements in five (listed by Devreese, arXiv:cond-mat/0004497) and was half of it in CuCl (whose measured phonon we took from memory), and holes, edges of d or f bands and compounds of Pb, Bi or Po weren't tested."}, "notes": ["Spin–orbit coupling is left out. Where an edge is made of the levels of Se, other than s levels, it can change that carrier's mass severalfold, and the other values change with the mass.", "Masses are in electron masses, at the polar phonons' energy from each band edge, and α is the Fröhlich coupling. The model leaves out short-range forces, which can trap a carrier whatever its α.", "Here k is in the reciprocal vectors of the cell that is given.", "The remaining notes are on the crystal's structure and ground state.", "The gap in r²SCAN+rVV10 is typically 20 to 30% too narrow, by our tests."], "caution": "Some of these results are doubtful; see the notes after them.", "structure": {"cell": {"a": 4.089, "b": 8.247, "c": 4.764, "beta": 89.32}, "sites": [["Se", "2a", -0.0172, 0, 0.4269], ["Se", "2a", 0.3748, 0.6044, 0.2187], ["S", "2a", -0.0367, 0.197, 0.1092]], "relaxed_in": "r²SCAN+rVV10", "starting_structure": "a calculated one from the Alexandria database"}, "values": {"electron_frohlich_coupling": null, "electron_polaron_binding_meV": null, "electron_polaron_mass_m_e": null, "hole_frohlich_coupling": null, "hole_polaron_binding_meV": null, "hole_polaron_mass_m_e": null, "mean_longitudinal_polar_phonon_meV": null}, "ground_state": {"method": "r²SCAN+rVV10", "program": "dft", "energy_above_hull_meV_per_atom": 41, "magnetic_order": "none"}, "notes_on_the_results": {"notes": ["A polar vibration is so soft that the coupling depends on small errors in the forces. The lowest polar one lies at 29 cm⁻¹, and its kinetic energy is 82% Se and 18% S. Adding (2.5 meV)² to the square of each vibration's energy changes the coupling by more than our limit of 8%.", "ε∞ is 7.60 and ε₀ is 8.54, and 1/ε∞ − 1/ε₀, as a mean over directions, is 0.0154. The longitudinal polar modes that screen most lie between 5 and 41 meV. One mean stands for them only roughly. Of all this, only ε∞ counts as a value.", "Electrons, at a point near k = (0.5, 0, 0.37): the conductivity mass is 0.46, and α uses ⟨√m⟩² = 0.50. Summed over the polar modes, α is 0.35, and with a mean phonon of 16 meV the length √(ħ/2mω) is 21.9 Å. The polaron is bound by 5.6 meV, and its mass is 0.49. By direction and band, the masses run from about 0.28 to 1.1 or more, so one mass stands for them only roughly. None of these numbers for the electrons counts as a value, since they rest on that soft vibration, and since in r²SCAN+rVV10 another valley at a point near k = (0.23, 0.42, −0.49), or a flat stretch of the band, lies within 0.05 eV of their edge, and the model leaves that out.", "Holes, at a point near k = (0.5, 0, 0.37): the conductivity mass is 0.93, and α uses ⟨√m⟩² = 0.94. Summed over the polar modes, α is 0.48, and with a mean phonon of 15 meV the length √(ħ/2mω) is 16.2 Å. The polaron is bound by 7.5 meV, and its mass is 1.0. None of these numbers for the holes counts as a value, since they rest on that soft vibration.", "The remaining notes are on the crystal's structure and ground state.", "Another structure of this formula, one built by analogy with a form of TeSe₂, in space group C2, lies 6 meV per atom below the crystal."]}, "run_times": {"this_property": ["r²SCAN+rVV10 finite-difference Γ-point phonons with their ground state (6 atoms, 108 k-points): 54 s on 16 vCPUs (AMD EPYC).", "r²SCAN DFPT permittivity and Born charges with their ground state (6 atoms, 108 k-points, further k-points of its own for the field's response): 41 s on 16 vCPUs (AMD EPYC).", "r²SCAN+rVV10 single point with band energies (6 atoms, 60 k-points, bands at 196 k-points): 12 s on 16 vCPUs (AMD EPYC).", "r²SCAN+rVV10 single point with band energies, 3 runs (6 atoms, 60 k-points): from 10 s (bands at 10 k-points) to 19 s (bands at 30 k-points) on 4 vCPUs (AMD EPYC), summing to 43 s.", "Together these used 31 vCPU-minutes."]}}